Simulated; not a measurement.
{"formula": "Nb4Ni4Si7", "space_group": "I4/mmm", "property": "plasma frequency and Fermi velocity", "method": {"name": "r²SCAN", "program": "The DFT code and BoltzTraP2 26.3.1", "known_error": "In our tests on 28 metals, its plasma frequencies missed the measured ones by 13% in the median and were mostly too high, most of all in the magnets Fe and FeSn, at 1.7 and 2.6 times the measured."}, "notes": ["BoltzTraP2 interpolated the bands from 2418 irreducible k-points. The sums over the Fermi surface are at 300 K, without spin–orbit coupling. The plasma frequency is Drude's, unscreened. All electrons are taken to have one mean free path λ, which isn't calculated. Correlations that make electrons heavier are left out."], "structure": {"cell": {"a": 12.552, "c": 4.98}, "sites": [["Nb", "8h", 0.3649, 0.3649, 0], ["Nb", "8i", 0.1918, 0, 0], ["Ni", "16k", 0.148, 0.648, 0.25], ["Si", "4e", 0, 0, 0.2505], ["Si", "8h", 0.2084, 0.2084, 0], ["Si", "8i", 0.4068, 0, 0], ["Si", "8j", 0.2075, 0.5, 0]], "relaxed_in": "r²SCAN", "starting_structure": "a calculated one from the Materials Project"}, "values": {"plasma_frequency_eV": 2.2, "rms_fermi_velocity_1e5_m_per_s": 2.32, "resistivity_times_mean_free_path_1e-16_ohm_m2": 26.9, "lowest_plasma_frequency_eV": 2.18, "highest_plasma_frequency_eV": 2.2, "resistivity_times_mean_free_path_along_best_axis_1e-16_ohm_m2": 26.3, "resistivity_times_mean_free_path_along_worst_axis_1e-16_ohm_m2": 28.1}, "ground_state": {"method": "r²SCAN", "program": "dft", "energy_above_hull_meV_per_atom": 0, "magnetic_order": "none"}, "notes_on_the_results": {"notes": ["The plasma frequency is 2.20 eV in the ab plane and 2.18 along c, with a root mean square of 2.20.", "The resistivity times λ is 26.3 × 10⁻¹⁶ Ω m² in the ab plane and 28.1 along c, with a harmonic mean of 26.9."]}, "run_times": {"this_property": ["r²SCAN single point with band energies, 15 runs (30 atoms, 160 k-points): from 16 s (bands at 29 k-points) to 92 s (bands at 605 k-points) on 16 vCPUs (AMD EPYC), summing to 15 min.", "BoltzTraP2, band interpolation and Boltzmann transport, 6 runs (30 atoms, 8 bands): from 3 s (29 irreducible k-points) to 40 s (2,418 irreducible k-points) on 4 vCPUs (AMD EPYC), summing to 61 s.", "Together these used 4.1 vCPU-hours."]}}